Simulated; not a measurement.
{"formula": "La2Pd3Al5", "space_group": "Ibam", "property": "surface energy and work function", "of": {"face": "(1 1 0)", "terminations": ["La, with Pd at 0.42 Å beneath it as cut", "PdAl, with 2 Al at 0.32 Å beneath it as cut"]}, "method": {"name": "r²SCAN on a slab", "program": "dft", "known_error": "In our r²SCAN tests, work functions were 0.2 eV too low on average and up to 0.7 (37 faces of 16 crystals), and five elements' mean surface energies within 21% of measurement; compounds' are untested."}, "notes": ["The surface stress is rough: in our test on one face of a metal, it went from 0.8 to 1.9 N/m with the mesh and the thickness.", "The cut breaks 20.6 La–Al (3.23 to 3.46 Å), 10.3 Pd–Al (2.55 to 2.60 Å) and 4.1 La–Pd (3.48 Å) bonds per nm², for the two new faces together.", "The slab's two sides differ, so its energy and stress are their means, and any pair of numbers is in the order of the terminations.", "The slab is bare and stoichiometric. A learned potential (PET-OMat) chose its cut and starting positions, from which r²SCAN relaxed it, with its middle held. A reconstruction may have been missed, and no other thickness was tried."], "values": {"mean_surface_energy_J_per_m2": 1.37, "work_function_eV": [3.37, 4.07], "mean_tensile_surface_stress_averaged_over_directions_N_per_m": 0.9, "outer_atoms_move_out_from_slab_middle_A": [{"La": -0.14}, {"Al": -0.27, "Pd": -0.35}]}, "structure": {"cell": {"a": 10.611, "b": 12.785, "c": 5.853}, "sites": [["La", "8j", 0.224, 0.3617, 0], ["Pd", "4a", 0, 0, 0.25], ["Pd", "8j", 0.1038, 0.6385, 0], ["Al", "4b", 0.5, 0, 0.25], ["Al", "8g", 0, 0.2168, 0.25], ["Al", "8j", 0.1571, 0.0965, 0]], "relaxed_in": "r²SCAN", "starting_structure": "a calculated one from the Alexandria database", "slab": {"atoms": 40, "thickness_A": 16.3, "surface_cell": {"a": 5.85, "b": 8.81, "gamma": 70.6}}}, "ground_state": {"method": "r²SCAN", "program": "dft", "energy_above_hull_meV_per_atom": 21, "magnetic_order": "none"}, "notes_on_the_results": {"notes": ["Another cut of this face gives 1.4 J/m², as the mean of its two sides."]}, "run_times": {"this_property": ["The learned potential PET-OMat, first guess at the structure, which DFT may not use (20 atoms): 11 s on 4 vCPUs (AMD EPYC).", "The learned potential PET-OMat, screening and relaxations of candidate slabs, 3 runs (at most 112 atoms): from 78 s (1 face) to 2.7 min (13 faces) on 16 vCPUs, summing to 5.7 min.", "r²SCAN relaxation in a fixed cell, 4 runs (cell with vacuum): from 28 s (40 atoms, 28 k-points, 5 steps) to 12 min (80 atoms, 20 k-points, 7 steps) on 16 vCPUs, summing to 23 min.", "r²SCAN single point, 8 runs: from 74 s (40 atoms, 60 k-points, cell with vacuum) to 6.7 min (80 atoms, 35 k-points, cell with vacuum) on 16 vCPUs (Intel Xeon), summing to 27 min.", "Together these used 15 vCPU-hours.", "These runs were for 4 cuts of its faces together."]}}